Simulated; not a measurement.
{"formula": "MgPd12Ag3", "space_group": "P4/mmm", "property": "relaxed structure and formation energy", "method": {"name": "r²SCAN", "program": "dft", "known_error": "On alloys and other crystals with few anions or none in our tests, it missed measured formation enthalpies by 0.05 eV per atom and volumes by 1.5% on average. Its competing phases and elements may have used any of our builds. Put on one zero, their energies agreed within 0.13 meV per atom in nine of ten, but about one magnetic run in fifty ended in another state."}, "notes": ["A learned potential took the relaxation's first steps, and DFT finished it. No distortion of lower symmetry was looked for, except any that an order of spins or orbitals brings, so the crystal may be unstable against one.", "The hull is built from a list of measured and predicted phases of these elements, in the same method. Most of those were relaxed by a learned potential and then loosely by DFT, which in a few left the potential's cell as it was.", "In our tests the cohesive energies of 22 transition metals missed by 0.4 eV per atom on average, and a compound carries its elements' errors in proportion.", "The states at the Fermi level are averaged over about 0.1 eV.", "A label such as Pd1 counts that element's sites, in the structure's order.", "The formation energy is relative to hcp Mg, fcc Pd (ferromagnetic in r²SCAN, unlike the real metal; the moments lower that metal by about 10 meV per Pd atom) and fcc Ag.", "Our list of phases has no other structure of this formula, so none was compared."], "values": {"formation_energy_eV_per_atom": -0.141, "energy_above_hull_meV_per_atom": 19, "cohesive_energy_eV_per_atom": 3.86, "band_gap_eV": 0.0, "states_at_fermi_level_per_eV_per_atom": 1.06, "unenhanced_sommerfeld_coefficient_mJ_per_K2_per_mol_of_atoms": 2.5, "density_g_per_cm3": 10.98, "volume_Å3_per_atom": 15.36, "magnetic_order": "none", "dimensions_of_bonding": 3, "is_polar": false, "nearest_neighbours_Å": {"Mg–Pd": 2.76, "Pd–Pd": 2.76, "Pd–Ag": 2.79}, "neighbours": {"Mg": "12 Pd (8 at 2.76 and 4 at 2.80 Å) [cuboctahedron]", "Pd1": "8 Pd at 2.76 Å and 4 Mg at 2.80 Å [cuboctahedron]", "Pd2, Pd3 and Pd5": "8 Pd at 2.79 to 2.80 Å and 4 Ag at 2.79 to 2.80 Å [cuboctahedron]", "Pd4": "2 Mg at 2.76 Å, 8 Pd (2 at 2.76 and 6 at 2.80 Å) and 2 Ag at 2.80 Å [cuboctahedron]", "Ag1 and Ag2": "12 Pd at 2.79 to 2.80 Å [cuboctahedron]"}, "shortest_distances_of_other_pairs_Å": {"Mg–Ag": 3.91, "Ag–Ag": 3.95, "Mg–Mg": 3.95}, "lowest_mixture_of_other_formulas": [{"formula": "MgPd7", "space_group": "Fm-3m", "share_of_atoms": 0.5, "formation_energy_eV_per_atom": -0.263, "structure_is_by_analogy": true}, {"formula": "PdAg", "space_group": "R-3m", "share_of_atoms": 0.375, "formation_energy_eV_per_atom": -0.076, "structure_is_from": "the Materials Project"}, {"formula": "Pd", "share_of_atoms": 0.125}], "energy_above_that_mixture_meV_per_atom": 19}, "structure": {"cell": {"a": 3.954, "c": 15.72}, "sites": [["Mg", "1a", 0, 0, 0], ["Pd", "1c", 0.5, 0.5, 0], ["Pd", "1d", 0.5, 0.5, 0.5], ["Pd", "2h", 0.5, 0.5, 0.2486], ["Pd", "4i", 0, 0.5, 0.1227], ["Pd", "4i", 0, 0.5, 0.3745], ["Ag", "1b", 0, 0, 0.5], ["Ag", "2g", 0, 0, 0.2488]], "relaxed_in": "r²SCAN", "before_relaxation": {"source": "a calculated one from the Alexandria database", "space_group": "P4/mmm", "cell": {"a": 3.994, "c": 15.887}, "sites": [["Mg", "1a", 0, 0, 0], ["Pd", "1c", 0.5, 0.5, 0], ["Pd", "1d", 0.5, 0.5, 0.5], ["Pd", "2h", 0.5, 0.5, 0.2486], ["Pd", "4i", 0, 0.5, 0.1225], ["Pd", "4i", 0, 0.5, 0.3744], ["Ag", "1b", 0, 0, 0.5], ["Ag", "2g", 0, 0, 0.2487]]}}, "notes_on_the_results": {"notes": ["No lower state came from starting with parallel or opposed spins."]}, "run_times": {"relaxation_and_ground_state": ["The learned potential PET-MAD, first guess at the structure, which DFT may not use (16 atoms): 11 s on 4 vCPUs (AMD EPYC).", "r²SCAN single point, 2 runs (16 atoms): 21 s (243 k-points, light settings) and 29 s (32 k-points, spin-polarised) on 4 vCPUs (Intel Xeon).", "r²SCAN single point, 13 runs (16 atoms): from 8 s to 41 s (both of those: 243 k-points, spin-polarised, light settings) on 16 vCPUs, summing to 5.3 min.", "r²SCAN relaxation (16 atoms, 196 k-points, 4 steps): 8 s on 16 vCPUs (AMD EPYC).", "r²SCAN single point with band energies (16 atoms, 196 k-points, bands at 111 k-points): 28 s on 16 vCPUs (Intel Xeon).", "Together these used 99 vCPU-minutes."]}}